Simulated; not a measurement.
{"formula": "MgFeRhO4", "space_group": "P4_122", "property": "phonon spectrum", "method": {"name": "harmonic phonons by finite displacements in r²SCAN+U", "program": "The DFT code for the forces and phonopy 4.13 for the interpolation, with our own scripts for the force constants and sums", "known_error": "In our tests of r²SCAN on magnetic insulators, mostly with a U, the highest optical frequency at Γ, without any longitudinal shift, was typically 1% from the measured one and at worst 35% (17 crystals), and the entropy, which lacks the spins' part, up to 22% too low (4)."}, "notes": ["The force constants are from frozen waves at 6 distinct wavevectors, on a superlattice that is at least 11 Å across.", "The LO–TO splitting is from Born charges and ε∞ found by perturbation theory with PBEsol+U, on the crystal as relaxed in PBEsol+U, with a U of 3.5 eV on Fe, so the longitudinal modes and the highest frequency are less sure than the rest.", "The sums over the modes are given whether or not the crystal survives to each temperature, and leave out anharmonicity, thermal expansion and the spins' part.", "An instability between the calculated wavevectors could be missed, as could a weak one to a uniform strain.", "The Debye temperature is that of a Debye spectrum with the same mean frequency, and can lie far from the usual one, which rests on the sound waves.", "The dispersion's lines are in the reciprocal axes of the conventional cell, and run from Γ up to the wave that doubles the primitive cell. A point with * is interpolated, which is least sure for the lowest branches, and can make a real mode imaginary. At ζ = 0 the longitudinal modes have their shift for that direction.", "The remaining notes are on the crystal's structure and ground state.", "In our tests on oxides, the gap in r²SCAN with a U missed measured ones by 0.5 eV on average, and was about as often too wide as too narrow.", "r²SCAN+U can choose the wrong magnetic order, or give one to a crystal that really has none."], "values": {"has_imaginary_modes": false, "highest_frequency_cm-1": 689, "optical_frequencies_at_gamma_cm-1": [125, 139, 139, 149, 184, 188, 188, 198, 202, 204, 204, 209, 209, 213, 214, 214, 218, 247, 253, 253, 254, 271, 271, 282, 298, 318, 332, 332, 335, 344, 344, 357, 358, 367, 369, 386, 386, 403, 403, 422, 429, 431, 432, 432, 438, 442, 453, 454, 454, 461, 463, 463, 478, 478, 483, 483, 485, 498, 506, 506, 508, 518, 525, 525, 529, 568, 575, 575, 586, 591, 593, 597, 610, 610, 612, 643, 643, 650, 650, 651, 675], "frequencies_at_zone_boundary_cm-1": {"Z": [73, 73, 74, 74, 136, 136, 169, 169, 175, 175, 197, 197, 202, 202, 202, 202, 223, 223, 224, 224, 228, 228, 245, 245, 280, 280, 309, 309, 320, 320, 335, 335, 354, 354, 363, 363, 364, 364, 383, 383, 401, 401, 422, 422, 428, 428, 440, 440, 449, 449, 455, 455, 460, 460, 467, 467, 475, 475, 490, 490, 501, 501, 524, 524, 524, 524, 525, 525, 575, 575, 583, 583, 603, 603, 605, 605, 622, 622, 645, 645, 658, 658, 670, 670], "X": [93, 100, 108, 111, 142, 155, 165, 169, 174, 177, 182, 182, 196, 201, 204, 210, 210, 211, 226, 228, 235, 242, 256, 264, 295, 297, 300, 302, 312, 312, 326, 333, 349, 357, 360, 364, 369, 370, 379, 390, 404, 405, 407, 411, 418, 428, 435, 439, 443, 447, 449, 455, 462, 464, 473, 475, 480, 482, 486, 487, 490, 500, 512, 517, 520, 529, 538, 547, 567, 568, 580, 586, 588, 588, 601, 610, 620, 629, 640, 641, 651, 667, 673, 689], "R": [105, 105, 107, 107, 134, 134, 142, 142, 173, 173, 192, 192, 201, 201, 211, 211, 228, 228, 240, 240, 250, 250, 262, 262, 271, 271, 290, 290, 309, 309, 336, 336, 356, 356, 362, 362, 370, 370, 388, 388, 401, 401, 415, 415, 421, 421, 433, 433, 443, 443, 450, 450, 466, 466, 471, 471, 480, 480, 490, 490, 495, 495, 513, 513, 524, 524, 545, 545, 568, 568, 585, 585, 599, 599, 603, 603, 610, 610, 641, 641, 666, 666, 680, 680], "M": [118, 132, 133, 133, 138, 147, 147, 165, 185, 196, 196, 199, 206, 207, 208, 208, 225, 232, 232, 238, 240, 256, 258, 258, 265, 265, 269, 291, 294, 333, 333, 343, 350, 354, 361, 361, 375, 375, 387, 391, 405, 405, 411, 413, 425, 425, 433, 440, 442, 447, 451, 454, 454, 462, 462, 474, 476, 477, 477, 488, 494, 511, 515, 519, 519, 526, 526, 544, 563, 584, 584, 584, 593, 593, 595, 600, 605, 643, 643, 649, 650, 650, 657, 678], "A": [136, 136, 142, 142, 156, 156, 161, 161, 162, 162, 188, 188, 193, 193, 203, 203, 225, 225, 229, 229, 254, 254, 256, 256, 274, 274, 309, 309, 319, 319, 323, 323, 342, 342, 361, 361, 369, 369, 387, 387, 410, 410, 414, 414, 424, 424, 430, 430, 444, 444, 453, 453, 460, 460, 481, 481, 481, 481, 484, 484, 493, 493, 520, 520, 523, 523, 541, 541, 563, 563, 571, 571, 595, 595, 607, 607, 624, 624, 645, 645, 656, 656, 668, 668]}, "dispersion_cm-1": {"(ζ, 0, 0)": {"ζ = 0": [0, 0, 0, 125, 139, 139, 149, 184, 188, 188, 198, 201, 203, 204, 209, 210, 213, 214, 215, 218, 247, 253, 254, 259, 271, 272, 282, 298, 318, 332, 334, 335, 344, 346, 357, 358, 367, 369, 386, 386, 403, 403, 422, 429, 431, 432, 433, 438, 442, 453, 454, 455, 461, 463, 472, 478, 478, 483, 485, 487, 498, 506, 506, 508, 518, 525, 529, 532, 568, 575, 586, 591, 593, 597, 605, 610, 612, 619, 643, 646, 650, 651, 668, 675], "ζ = 1/4*": [50, 53, 100, 134, 136, 149, 153, 162, 182, 185, 185, 190, 201, 204, 208, 210, 214, 216, 221, 224, 231, 248, 255, 273, 282, 284, 290, 301, 309, 324, 331, 334, 349, 350, 362, 363, 368, 373, 377, 383, 403, 405, 415, 418, 430, 431, 434, 438, 439, 449, 453, 459, 459, 463, 474, 477, 479, 481, 486, 487, 495, 503, 509, 518, 520, 525, 528, 542, 567, 572, 585, 587, 590, 591, 604, 608, 613, 631, 638, 645, 651, 656, 673, 680], "ζ = 1/2": [93, 100, 108, 111, 142, 155, 165, 169, 174, 177, 182, 182, 196, 201, 204, 210, 210, 211, 226, 228, 235, 242, 256, 264, 295, 297, 300, 302, 312, 312, 326, 333, 349, 357, 360, 364, 369, 370, 379, 390, 404, 405, 407, 411, 418, 428, 435, 439, 443, 447, 449, 455, 462, 464, 473, 475, 480, 482, 486, 487, 490, 500, 512, 517, 520, 529, 538, 547, 567, 568, 580, 586, 588, 588, 601, 610, 620, 629, 640, 641, 651, 667, 673, 689]}, "(ζ, ζ, 0)": {"ζ = 0": [0, 0, 0, 125, 139, 139, 149, 184, 188, 188, 198, 201, 203, 204, 209, 210, 213, 214, 215, 218, 247, 253, 254, 259, 271, 272, 282, 298, 318, 332, 334, 335, 344, 346, 357, 358, 367, 369, 386, 386, 403, 403, 422, 429, 431, 432, 433, 438, 442, 453, 454, 455, 461, 463, 472, 478, 478, 483, 485, 487, 498, 506, 506, 508, 518, 525, 529, 532, 568, 575, 586, 591, 593, 597, 605, 610, 612, 619, 643, 646, 650, 651, 668, 675], "ζ = 1/4*": [73, 75, 132, 142, 144, 151, 154, 157, 178, 180, 185, 190, 193, 199, 210, 212, 216, 220, 222, 227, 233, 235, 270, 275, 282, 282, 285, 297, 300, 330, 332, 341, 352, 352, 361, 365, 367, 372, 376, 387, 405, 406, 411, 415, 426, 432, 434, 437, 440, 448, 452, 455, 457, 468, 468, 476, 476, 477, 482, 490, 494, 509, 515, 515, 523, 524, 528, 542, 566, 577, 584, 585, 591, 592, 603, 604, 609, 627, 646, 646, 653, 654, 672, 679], "ζ = 1/2": [118, 132, 133, 133, 138, 147, 147, 165, 185, 196, 196, 199, 206, 207, 208, 208, 225, 232, 232, 238, 240, 256, 258, 258, 265, 265, 269, 291, 294, 333, 333, 343, 350, 354, 361, 361, 375, 375, 387, 391, 405, 405, 411, 413, 425, 425, 433, 440, 442, 447, 451, 454, 454, 462, 462, 474, 476, 477, 477, 488, 494, 511, 515, 519, 519, 526, 526, 544, 563, 584, 584, 584, 593, 593, 595, 600, 605, 643, 643, 649, 650, 650, 657, 678]}, "(0, 0, ζ)": {"ζ = 0": [0, 0, 0, 125, 139, 139, 149, 186, 188, 188, 198, 201, 203, 203, 209, 209, 213, 214, 214, 221, 247, 253, 253, 256, 271, 271, 282, 298, 318, 332, 332, 335, 344, 344, 358, 358, 367, 369, 386, 386, 403, 403, 422, 429, 432, 432, 438, 442, 445, 453, 454, 454, 461, 463, 463, 478, 478, 483, 483, 485, 498, 506, 506, 516, 518, 525, 525, 529, 575, 575, 586, 590, 591, 597, 610, 610, 612, 633, 643, 643, 650, 650, 651, 675], "ζ = 1/4*": [37, 37, 71, 106, 109, 159, 159, 179, 181, 191, 191, 196, 201, 203, 207, 211, 213, 215, 222, 224, 238, 239, 242, 251, 270, 283, 300, 303, 320, 324, 331, 340, 345, 353, 354, 363, 368, 371, 379, 388, 393, 414, 416, 427, 431, 431, 434, 444, 446, 451, 453, 456, 460, 461, 464, 471, 476, 478, 486, 493, 495, 503, 516, 519, 521, 524, 526, 528, 573, 578, 581, 588, 596, 600, 607, 609, 614, 633, 641, 643, 650, 656, 662, 674], "ζ = 1/2": [73, 73, 74, 74, 136, 136, 169, 169, 175, 175, 197, 197, 202, 202, 202, 202, 223, 223, 224, 224, 228, 228, 245, 245, 280, 280, 309, 309, 320, 320, 335, 335, 354, 354, 363, 363, 364, 364, 383, 383, 401, 401, 422, 422, 428, 428, 440, 440, 449, 449, 455, 455, 460, 460, 467, 467, 475, 475, 490, 490, 501, 501, 524, 524, 524, 524, 525, 525, 575, 575, 583, 583, 603, 603, 605, 605, 622, 622, 645, 645, 658, 658, 670, 670]}}, "density_of_states": {"bin_width_cm-1": 40, "percent_of_modes": [0, 1, 3, 5, 7, 9, 5, 5, 7, 7, 9, 11, 8, 5, 7, 5, 7, 0]}, "mean_frequency_cm-1": 391, "mean_frequency_by_element_cm-1": {"Mg": 339, "Fe": 264, "Rh": 258, "O": 469}, "debye_temperature_of_the_mean_frequency_K": 750, "widest_gap_cm-1": 15, "branch_groups": [{"branches": 68, "range_cm-1": [0, 548], "kinetic_energy_percent": {"O": 49, "Mg": 17, "Rh": 17, "Fe": 16}}, {"branches": 16, "range_cm-1": [563, 689], "kinetic_energy_percent": {"O": 91}}], "zero_point_energy_meV_per_atom": 72.7, "vibrational_free_energy_meV_per_atom": {"50 K": 73, "100 K": 72, "200 K": 66, "298 K": 53, "600 K": -20, "1000 K": -173}, "vibrational_entropy_J_per_K_mol_atoms": {"50 K": 0.5, "100 K": 2.6, "200 K": 9.2, "298 K": 15.6, "600 K": 30.3, "1000 K": 42.4}, "isochoric_heat_capacity_J_per_K_mol_atoms": {"50 K": 1.4, "100 K": 5.5, "200 K": 13.7, "298 K": 18.4, "600 K": 23.0, "1000 K": 24.2}, "isochoric_specific_heat_at_298_K_J_per_g_K": 0.52, "mean_on_site_force_constant_N_per_m": {"Mg": 179, "Fe": 289, "Rh": 513, "O": 225}, "rms_displacement_along_one_axis_at_298_K_Å": {"Mg": 0.07, "Fe": 0.063, "Rh": 0.052, "O": 0.07}, "rms_displacement_along_one_axis_at_0_K_Å": {"Mg": 0.048, "Fe": 0.038, "Rh": 0.029, "O": 0.051}, "rms_displacement_by_axis_at_298_K_Å": {"Mg": {"c": 0.071, "perpendicular to c": 0.07}, "Fe": {"c": 0.062, "perpendicular to c": 0.063}, "Rh": {"c": 0.052, "perpendicular to c": 0.053}, "O": {"c": 0.07, "perpendicular to c": 0.07}}}, "structure": {"cell": {"a": 5.952, "c": 8.44}, "sites": [["Mg", "4a", 0, 0.2451, 0], ["Fe", "4c", 0.2516, 0.2516, 0.375], ["Rh", "4b", 0.5, 0.2453, 0], ["O", "8d", 0.0089, 0.2531, 0.7544], ["O", "8d", 0.2523, 0.4859, 0.9916]], "relaxed_in": "r²SCAN+U (U = 2.5 eV on Fe)", "starting_structure": "a calculated one from the Open Quantum Materials Database"}, "ground_state": {"method": "r²SCAN+U", "program": "dft", "energy_above_hull_meV_per_atom": 0, "magnetic_order": "antiferromagnetic"}, "notes_on_the_results": {"notes": ["The optical frequencies at Γ are without the shift of the longitudinal modes, which takes none above the highest.", "The zone's boundary is listed only where a wave doubles the cell. The softest mode there has 42% of its kinetic energy on Rh, 25% on O and 24% on Fe, and moves the atoms mostly perpendicular to c.", "The forces are those of its calculated antiferromagnetic order at 0 K."]}, "run_times": {"this_property": ["r²SCAN+U single point, 101 runs (spin-polarised): from 29 s (28 atoms, 128 k-points) to 7.0 min (56 atoms, 64 k-points) on 16 vCPUs, summing to 3.5 h.", "PBEsol+U single point (28 atoms, 36 k-points, spin-polarised): 31 s on 4 vCPUs (Intel Xeon).", "PBEsol+U single point, 2 runs (28 atoms, spin-polarised): 23 s (150 k-points) and 36 s (256 k-points) on 16 vCPUs (Intel Xeon).", "PBEsol+U relaxation (28 atoms, 64 k-points, spin-polarised, 5 steps): 29 s on 16 vCPUs (Intel Xeon).", "PBEsol+U single point with band energies, 3 runs (28 atoms, 150 k-points, spin-polarised): from 33 s (bands at 7 k-points) to 67 s (bands at 103 k-points) on 16 vCPUs (Intel Xeon), summing to 2.3 min.", "PBEsol+U DFPT permittivity and Born charges with their ground state (28 atoms, 72 k-points, further k-points of its own for the field's response, spin-polarised): 56 s on 16 vCPUs (AMD EPYC).", "phonopy, phonon spectrum and thermal properties from given force constants (28 atoms): 8 s on 4 vCPUs (Intel Xeon).", "phonopy, phonon density of states from given force constants (28 atoms): 2 s on 4 vCPUs (Intel Xeon).", "phonopy, phonon dispersion from given force constants (28 atoms): 2 s on 4 vCPUs (Intel Xeon).", "Together these used 57 vCPU-hours."]}}